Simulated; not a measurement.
{"formula": "RbInS2", "space_group": "C2/c", "property": "relaxed structure and ground state", "method": {"name": "vdW-DF2", "program": "VASP 6.6.1", "in_general": "The crystal is relaxed with density functional theory in VASP, a plane-wave PAW code, using vdW-DF2, a nonlocal van der Waals functional, with spin. DFT starts from a learned potential's guess (PET-MAD or PET-OMat) where that lies near the starting structure, and from the starting structure too where the guess goes far. A few collinear magnetic orders are tried wherever a moment survives, and the relaxation keeps the starting symmetry unless such an order lowers it. All this is at 0 K, for perfectly ordered crystals, without zero-point energy, spin–orbit coupling or a Hubbard U. VASP gives the energies, forces and stresses, and our own optimiser moves the atoms and the cell, with the stress corrected for the finite cutoff."}, "values": {"volume_Å3_per_atom": 32.24, "density_g_per_cm3": 3.4, "formation_energy_eV_per_atom": -1.07, "band_gap_eV": 1.67, "least_direct_gap_eV": 1.67, "magnetic_order": "none"}, "structure": {"cell": {"a": 11.466, "b": 11.465, "c": 15.959, "beta": 100.38}, "sites": [["Rb", "8f", 0.0346, 0.1875, 0.3861], ["Rb", "8f", 0.216, 0.4382, 0.1142], ["In", "8f", 0.1012, 0.1883, 0.658], ["In", "8f", 0.1472, 0.4367, 0.8423], ["S", "4e", 0, 0.4291, 0.25], ["S", "4e", 0, 0.9461, 0.25], ["S", "8f", 0.0473, 0.3127, 0.9412], ["S", "8f", 0.2027, 0.0629, 0.5606], ["S", "8f", 0.2414, 0.1877, 0.2496]], "relaxed_in": "vdW-DF2", "starting_structure": "a measured one from the Crystallography Open Database", "before_relaxation": {"space_group": "C2/c", "cell": {"a": 11.065, "b": 11.064, "c": 15.58, "beta": 100.24}, "sites": [["Rb", "8f", 0.0349, 0.1875, 0.3878], ["Rb", "8f", 0.2155, 0.4381, 0.1122], ["In", "8f", 0.1018, 0.1883, 0.6598], ["In", "8f", 0.1467, 0.4367, 0.8404], ["S", "4e", 0, 0.4285, 0.25], ["S", "4e", 0, 0.9464, 0.25], ["S", "8f", 0.0467, 0.3128, 0.938], ["S", "8f", 0.2034, 0.0625, 0.5638], ["S", "8f", 0.2412, 0.1878, 0.2498]]}}, "measured": ["Measured at an unlisted temperature: a = 11.065 Å, b = 11.064 Å, c = 15.580 Å and β = 100.24° (Huang et al., Journal of Solid State Chemistry 178, 2128, 2005; COD 1535651). The relaxed volume is 9.9% larger. In the measured cell, the relaxed fractional coordinates put every atom within 0.05 Å of its measured place."], "notes_on_the_results": {"notes": ["Relaxed RbInS₂: space group C2/c, 32 atoms in the primitive cell, 32.24 Å³ per atom, 3.40 g/cm³", "Neighbours: Rb1 has 8 S (6 at 3.39 to 3.50 and 2 at 4.13 to 4.15 Å) and 2 Rb at 4.04 and 4.06 Å. Rb2 has 8 S (6 at 3.39 to 3.57 and 2 at 4.13 to 4.16 Å), 2 Rb at 4.04 and 4.06 Å and 2 In at 4.12 Å. In1 and In2 have 4 S at 2.54 to 2.55 Å [InS₄ tetrahedron, angles 105 to 112°]. S1, S2 and S5 have 2 In at 2.55 Å (106° apart) and 4 Rb at 3.50 to 3.57 Å. S3 and S4 have 2 In at 2.54 to 2.55 Å (105 to 106° apart) and 4 Rb (2 at 3.39 to 3.41 and 2 at 4.13 to 4.16 Å).", "Formation energy: −1.070 eV per atom, from bcc Rb (space group Im-3m), tetragonal In (space group I4/mmm) and orthorhombic S₈ (space group Fddd).", "Magnetism: no moments survive from a start with parallel spins.", "Band gap (vdW-DF2): 1.67 eV, direct, at Γ. The valence bands are as high at a point near k = (0.15, 0.15, 0.04), to within 0.01 eV. Here k is in the reciprocal axes of the conventional cell."]}, "run_times": {"this_calculation": ["The learned potential PET-MAD, first guess at the structure, which DFT may not use (32 atoms): 13 s on 4 vCPUs (AMD EPYC).", "VASP, vdW-DF2 single point, 2 runs (32 atoms): 11 min (24 k-points) and 15 min (9 k-points, spin-polarised, light settings) on 32 vCPUs.", "The learned potential PET-OMat, finite-difference Hessian to precondition DFT's relaxation (32 atoms): 13 s on 4 vCPUs (Intel Xeon).", "VASP, vdW-DF2 relaxation (32 atoms, 9 k-points, 5 steps): 2.1 h on 32 vCPUs (AMD EPYC).", "VASP, vdW-DF2 single point with band energies (32 atoms, 12 k-points, bands at 71 k-points): 67 min on 32 vCPUs (Intel Xeon).", "Together these used 117 vCPU-hours."]}}